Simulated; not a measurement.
{"formula": "Ga2Se3", "space_group": "Cc", "property": "point defect", "of": {"defect": "N on Se's site", "site": ["Se", "4a", 0.1617, 0.0782, 0.3849]}, "method": {"name": "r²SCAN supercell at one k-point, searched from several starting structures in PBEsol, corrected for its size, and set against HSE06's band edges", "program": "VASP 6.6.1, with our DFT code for the band edges and the permittivity, and pydefect 0.10.1 for the correction", "known_error": "Twenty-four acceptors' levels were 0.26 eV from measured ones on average, and mostly too deep, and localised holes were up to 0.8 eV too deep; formation energies were 0.5 eV off for Schottky and Frenkel pairs, nearly all in halides, and a like calculation of neutral oxygen vacancies was 0.8 eV off."}, "notes": ["N₂ is taken as no richer than at 1000 K and 1 bar, and all else is at 0 K.", "Only the nearest neighbours are listed, so longer bonds may be left out.", "The remaining notes are on the crystal's structure and ground state.", "The gap in r²SCAN is typically 20 to 30% too narrow, by our tests."], "caution": "Some of these results are doubtful; see the notes after them.", "values": {"host_band_gap_eV": 2.11, "stable_charges": [0, -1], "further_charges_may_be_stable": true, "transition_levels": [{"charges": "0/-1", "above_valence_band_eV": 0.29, "below_conduction_band_eV": 1.82}], "formation_energy_with_fermi_level_at_valence_band_top_eV": {"0": 2.55, "-1": 2.84}, "formation_energy_with_fermi_level_in_mid_gap_eV": 1.78, "growth_for_these_energies": {"favours_the_defect": "most", "chemical_potentials_from_elements_at_0_K_eV": {"N": -1.03, "Se": -0.73}, "in_equilibrium_with": ["N₂ gas at 1000 K and 1 bar", "solid Ga₇Se₁₀ (structure by analogy)"]}, "unpaired_electrons": {"0": 1, "-1": 0}}, "structure": {"cell": {"a": 6.727, "b": 11.829, "c": 6.696, "beta": 108.6}, "sites": [["Ga", "4a", 0, 0.085, 0], ["Ga", "4a", 0.032, 0.2514, 0.5036], ["Se", "4a", 0.1342, 0.4146, 0.3631], ["Se", "4a", 0.145, 0.2565, 0.8898], ["Se", "4a", 0.1617, 0.0782, 0.3849]], "relaxed_in": "r²SCAN", "starting_structure": "a measured one from the Crystallography Open Database"}, "ground_state": {"method": "r²SCAN", "program": "our DFT code", "energy_above_hull_meV_per_atom": 0, "magnetic_order": "none"}, "notes_on_the_results": {"notes": ["Charges from +1 to −1 were calculated, in a supercell of 50 atoms whose images lie 10.9 Å apart. There, at one mean-value k-point, away from Γ, VASP relaxed eight defect structures with PBEsol, and then, with r²SCAN, the best at each charge that the defect held. A relaxation stops, often at its first step in the second functional, once it is predicted to gain under 4 meV more in the first or 8 meV in the second, and that gain is counted. One that runs out of steps may have up to 50 meV left. The size correction (after Kumagai and Oba) uses a static permittivity of 9.5 to 12.0 by axis. Of three sites it is on the one that is lowest at a charge of −1, by 0.06 and 1.12 eV in PBEsol. Its other charges were started only there, and on another site its levels may differ.", "Aligned by the mean electrostatic potential, HSE06's valence-band top lies 0.29 eV below r²SCAN's, and its conduction-band bottom 0.22 eV above r²SCAN's, whose gap is 1.60 eV with the supercell's settings. Unless it is said below, a deep level stays put while those edges move, so its depth changes by that edge's shift.", "At the level (0/−1) the hole is localised on a single Se (one with 2 Ga neighbours), though it is at the point of spreading. Its energy is taken from the orbital that it empties, in the distorted cell with that orbital filled, since r²SCAN would spread it out, and moves with the valence-band top from r²SCAN to HSE06. In our tests holes that spread this far over their neighbours came out 0.2 to 0.3 eV too deep in a cell of the usual size. So this acceptor may really be shallow. It isn't known whether the defect can turn positive, since no starting structure put a second hole into the first one's distortion.", "At a charge of −1, it has 3 Ga at 1.90 Å, where Se had 3 Ga at 2.46 Å, and lies 0.6 Å off the site. At a charge of 0 the defect has the localised hole. 48% of its orbital is on one Se, with 11% on another Se and 11% on one N nearby. The first Se's 2 bonds to Ga, of 2.34 to 2.38 Å, lengthen by 0.06 Å. The Se moves 0.28 Å relative to those neighbours.", "The following capture's numbers are only for information, and aren't settled, since the carrier is loosely trapped, and in GaN such a one's emission came out 0.8 eV too low. At a charge of 0 the defect can capture an electron from the conduction-band bottom, which frees 1.82 eV. The atoms then move, by 3.2 amu^½ Å in mass-weighted distance, and give 0.27 eV to phonons, so the emission peaks at 1.55 eV. Of that relaxation, 0.08 eV is the correction for the cell's size, mostly for the ions' polarisation beyond it. The motion and its forces are only those within the cell. By the forces that set off that motion, the phonons' mean energy is 26 meV, and so the Huang–Rhys factor is 10. That makes the band 0.20 eV wide at half its height in the cold, and 0.29 eV at 300 K. The two states' parabolas cross 2.2 eV up, which is the classical barrier to capture without light. Any error in HSE06's gap passes into these energies.", "The remaining notes are on the crystal's structure and ground state.", "Only estimates put some other structures of this formula higher, so one may still be lower. They rest partly on a stored DFT result in VASP's r²SCAN, shifted by a fit to the scale of our DFT code's r²SCAN, and partly on a structure that a learned potential relaxed, and DFT didn't."]}, "run_times": {"this_property": ["Our DFT code, r²SCAN single point (10 atoms, 36 k-points): 5 s on 4 vCPUs (AMD EPYC 9R05).", "Our DFT code, HSE06 single point with band energies (10 atoms, 36 k-points, bands at 1 k-point): 69 s on 16 vCPUs (AMD EPYC).", "Our DFT code, r²SCAN single point with band energies (10 atoms, 80 k-points, bands at 4 k-points): 47 s on 4 vCPUs (Intel Xeon).", "Our DFT code, r²SCAN DFPT Γ-point phonons, permittivity and Born charges with their ground state (10 atoms, 4×4×4 k-mesh, 6×6×6 k-mesh for the density and further k-points of its own for the field's response): 2.1 min on 16 vCPUs (AMD EPYC).", "pydefect, finite-size charge corrections, 12 runs: 1 to 4 s each on 4 vCPUs (AMD EPYC), summing to 31 s.", "Its runs, timed or not, include those on the perfect crystal, and any on an element, but not those behind its hull of competing phases."]}}